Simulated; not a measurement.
{"formula": "Cs3Co(NO2)6", "space_group": "Fm-3", "property": "surface energy and band edges", "of": {"face": "(1 1 0)", "termination": "O (out of N2O), with 2 O at 0.76 Å, 2 N (out of N2O) at 1.19 Å and O at 1.51 Å beneath it as cut"}, "method": {"name": "r²SCAN+U (U = 2.3 eV on Co) on a slab, with HSE06 for the band edges that are marked so", "program": "dft", "known_error": "In our tests on ten faces, ionisation energies were on average 0.4 eV off in HSE06 and 0.8 in r²SCAN, and up to 1.1 and 1.7 too low (MgO), and seven faces' affinities 0.3 and 0.4 eV off on average, and up to 0.9 and 1.2; the surface energy is untested. No slab in those tests had a U."}, "notes": ["The band edges are the crystal's own, and leave out the face's states in the gap.", "The cut isn't flat, but goes round some atoms.", "The cut breaks 22.5 Cs–O (3.23 to 3.31 Å) bonds per nm², for the two new faces together.", "With a U, the d or f electrons at a face may have several states, and no other was sought.", "The slab is bare and stoichiometric. A learned potential (PET-OMat) chose its cut and starting positions, from which r²SCAN+U relaxed it, with its middle held. A reconstruction may have been missed.", "The remaining notes are on the crystal's structure and ground state.", "In a compound of low-spin Fe, Co or Ni without moments, the gap in r²SCAN+U can be too wide as well as too narrow."], "caution": "Some of these results are doubtful; see the notes after them.", "values": {"surface_energy_J_per_m2": 0.22, "ionisation_energy_eV": 6.96, "electron_affinity_eV": 3.76, "ionisation_energy_hse06_eV": 7.89, "electron_affinity_hse06_eV": 3.36, "gap_at_face_eV": 2.6, "filled_surface_states_above_valence_top_eV": 0.61, "tensile_surface_stress_averaged_over_directions_N_per_m": 0.0, "outer_atoms_move_out_from_slab_middle_A": {"O": -0.14}}, "structure": {"cell": {"a": 11.222}, "sites": [["Cs", "4a", 0, 0, 0], ["Cs", "8c", 0.25, 0.25, 0.25], ["Co", "4b", 0.5, 0.5, 0.5], ["N", "24e", 0.3262, 0, 0], ["O", "48h", 0, 0.0953, 0.2712]], "relaxed_in": "r²SCAN+U (U = 2.3 eV on Co)", "starting_structure": "a calculated one from the Materials Cloud three-dimensional crystals database, as copied in the data set Massive Atomic Diversity", "slab": {"atoms": 110, "thickness_A": 19.8, "surface_cell": {"a": 7.94, "b": 11.22, "gamma": 90.0}}}, "ground_state": {"method": "r²SCAN+U", "program": "dft", "energy_above_hull_meV_per_atom": 93, "magnetic_order": "none"}, "notes_on_the_results": {"notes": ["Those differ slightly, which adds to the error of any difference between the runs, and can by itself fail a check.", "The band edges in HSE06 rest on its gap for the crystal, of 4.53 eV. If this gap lies between the filled and the empty d levels of Co, HSE06 may overstate it, since in pyrite it sets such levels over 1 eV farther apart than GW does (Zhang and Jiang, 2021, Front. Chem. 9, 747972)."]}, "run_times": {"this_property": ["The learned potential PET-OMat, first guess at the structure, which DFT may not use (22 atoms): 12 s on 4 vCPUs (AMD EPYC).", "The learned potential PET-OMat, screening and relaxations of candidate slabs, 4 runs: from 3.7 min (at most 128 atoms, 1 face) to 8.4 min (at most 128 atoms, 8 faces) on 16 vCPUs, summing to 25 min.", "r²SCAN+U relaxation in a fixed cell, 6 runs (cell with vacuum): from 29 s (66 atoms, 9 k-points, 5 steps) to 82 s (132 atoms, 6 k-points, 5 steps) on 16 vCPUs, summing to 5.5 min.", "r²SCAN+U single point, 10 runs: from 12 s (44 atoms, 24 k-points) to 58 s (22 atoms, 539 k-points) on 16 vCPUs, summing to 4.9 min.", "r²SCAN+U single point, 4 runs: from 18 s (22 atoms, 45 k-points) to 38 s (44 atoms, 4 k-points, cell with vacuum) on 4 vCPUs (Intel Xeon), summing to 96 s.", "r²SCAN+U single point with band energies, 3 runs (cell with vacuum): from 47 s (66 atoms, 9 k-points, bands at 20 k-points) to 2.1 min (132 atoms, 6 k-points, bands at 17 k-points) on 16 vCPUs (AMD EPYC), summing to 4.3 min.", "r²SCAN+U single point with band energies, 2 runs (22 atoms, bands at 1 k-point): 7 s (16 k-points) and 8 s (3×3×3 k-mesh) on 4 vCPUs (Intel Xeon).", "HSE06 single point with band energies (22 atoms, 16 k-points, bands at 1 k-point): 8 s on 16 vCPUs (Intel Xeon).", "HSE06 single point, 3 runs (cell with vacuum): from 84 s (88 atoms, 2 k-points) to 2.0 min (44 atoms, 4 k-points) on 16 vCPUs, summing to 4.8 min.", "r²SCAN+U single point, 2 runs (66 atoms, cell with vacuum): 4.5 min (9 k-points) and 4.9 min (49 k-points) on 16 vCPUs (AMD EPYC).", "Together these used 15 vCPU-hours.", "These runs were for 4 cuts of its faces together."]}}